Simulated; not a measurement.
{"formula": "C14H16N2S", "space_group": "P-1", "property": "band gap under pressure", "method": {"name": "r²SCAN+rVV10, from cells of slightly less and more volume with the shape and atoms relaxed, at 0 K", "program": "dft", "known_error": "In our tests of r²SCAN on nine mostly stiff crystals without moments, the gap's dE/d ln V was on average 1.0 eV from the measured one and its dE/dP 7 meV per GPa, though a soft crystal's error per GPa can be many times that."}, "notes": ["Its molecules, chains or layers are only weakly bound to one another, so the modulus, and any slope per GPa, is rough.", "The remaining notes are on the crystal's structure and ground state.", "In a crystal of molecules, the gap in r²SCAN+rVV10 was typically 35 to 45% narrower than by G₀W₀ in our tests."], "structure": {"cell": {"a": 5.672, "b": 10.254, "c": 11.731, "alpha": 64.99, "beta": 78.19, "gamma": 88.48}, "sites": [["C", "2i", 0.0185, 0.3933, 0.363], ["C", "2i", 0.0018, 0.826, 0.8845], ["C", "2i", 0.0161, 0.0367, 0.6626], ["C", "2i", 0.0422, 0.2991, 0.3045], ["C", "2i", 0.1253, 0.897, 0.7387], ["C", "2i", 0.1477, 0.7996, 0.6711], ["C", "2i", 0.1957, 0.6102, 0.5524], ["C", "2i", 0.2102, 0.8927, 0.9146], ["C", "2i", 0.3274, 0.7983, 0.0206], ["C", "2i", 0.3606, 0.8028, 0.5853], ["C", "2i", 0.3572, 0.9282, 0.7764], ["C", "2i", 0.3851, 0.7091, 0.5265], ["C", "2i", 0.3831, 0.8332, 0.1121], ["C", "2i", 0.4693, 0.3931, 0.8867], ["H", "2i", 0.0006, 0.7084, 0.9262], ["H", "2i", 0.003, 0.1091, 0.7102], ["H", "2i", 0.1268, 0.0933, 0.5656], ["H", "2i", 0.1798, 0.1436, 0.0885], ["H", "2i", 0.164, 0.9847, 0.3474], ["H", "2i", 0.1666, 0.471, 0.3405], ["H", "2i", 0.2083, 0.3057, 0.2364], ["H", "2i", 0.161, 0.9907, 0.9264], ["H", "2i", 0.2162, 0.5359, 0.5078], ["H", "2i", 0.2589, 0.5534, 0.7993], ["H", "2i", 0.3471, 0.93, 0.1255], ["H", "2i", 0.3737, 0.5708, 0.9204], ["H", "2i", 0.4443, 0.0367, 0.7206], ["H", "2i", 0.5116, 0.8767, 0.5673], ["H", "2i", 0.4906, 0.849, 0.7783], ["H", "2i", 0.4462, 0.2884, 0.5381], ["N", "2i", 0.3678, 0.5188, 0.8626], ["N", "2i", 0.408, 0.6691, 0.0229], ["S", "2i", 0.4507, 0.2976, 0.7947]], "relaxed_in": "r²SCAN+rVV10", "starting_structure": "a measured one from the Crystallography Open Database"}, "values": {"gap_slope_with_pressure_meV_per_GPa": -182, "gap_slope_with_log_volume_eV": 1.8, "least_direct_gap_slope_with_log_volume_eV": 1.3, "hydrostatic_bulk_modulus_GPa": 9.9}, "ground_state": {"method": "r²SCAN+rVV10", "program": "dft", "energy_above_hull_meV_per_atom": 170, "band_gap_eV": 3.22, "magnetic_order": "none"}, "notes_on_the_results": {"notes": ["With 2% less and more volume (steps of 0.02 in ln V), and the shape and atoms relaxed, the pressure changes by +0.22 and −0.18 GPa, which is a bulk modulus of 9.9 GPa. Each 1% of volume changes a by 0.42%, b by 0.33% and c by 0.23%, and the angles too.", "The r²SCAN+rVV10 gap changes by −36 meV when squeezed and by +37 meV when stretched, so dE/d ln V is 1.80 eV and dE/dP is −182.4 meV per GPa.", "The least direct gap changes by −25 meV when squeezed and by +27 meV when stretched, so its dE/d ln V is 1.30 eV and its dE/dP is −131.6 meV per GPa.", "The remaining notes are on the crystal's structure and ground state.", "Its volume ends 8% smaller than in the measured structure from which it began. The calculation leaves out thermal and zero-point expansion."]}, "run_times": {"this_property": ["r²SCAN+rVV10 relaxation in a fixed cell, 11 runs (66 atoms, 72 k-points): from 41 s (1 step) to 3.6 min (10 steps) on 16 vCPUs, summing to 23 min.", "r²SCAN+rVV10 single point with band energies, 3 runs (66 atoms, 16 k-points): from 25 s to 59 s (both of those: bands at 82 k-points) on 16 vCPUs (Intel Xeon), summing to 2.1 min.", "Together these used 6.6 vCPU-hours."]}}